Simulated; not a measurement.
{"formula": "MgBe2S3", "space_group": "Cc", "property": "electronic permittivity and Born charges", "method": {"name": "HSE06 perturbation theory, with the ions held, on the structure from r²SCAN", "program": "dft", "known_error": "In our tests of HSE06 on 19 crystals without moments, the electronic permittivity was typically 2% from the measured one, and at worst 35% too low."}, "notes": ["The indices and the reflectance, at normal incidence, hold well below the gap and above the vibrations, and the polarisability is by Clausius and Mossotti's relation. A single permittivity is a mean over directions, and the single index and the reflectance follow from the mean electronic permittivity. The principal indices are listed lowest first, and the birefringence is their spread.", "Tensors have x along a and y in the plane of a and b, and a Born tensor is that of the atom at its site's listed position, with a row for each direction of the field. An element's sites are numbered in the structure's order.", "The structure's stability wasn't tested in HSE06.", "The remaining notes are on the crystal's structure and ground state.", "The gap in r²SCAN is typically 20 to 30% too narrow, by our tests."], "structure": {"cell": {"a": 6.264, "b": 10.977, "c": 6.203, "beta": 108.31}, "sites": [["Mg", "4a", 0, 0.0883, 0], ["Be", "4a", 0.0028, 0.4168, 0.994], ["Be", "4a", 0.4956, 0.243, 0.9931], ["S", "4a", 0.3538, 0.3978, 0.0944], ["S", "4a", 0.3583, 0.2302, 0.627], ["S", "4a", 0.4072, 0.0803, 0.1303]], "relaxed_in": "r²SCAN", "starting_structure": "a calculated one from the Alexandria database"}, "values": {"electronic_permittivity": 4.52, "refractive_index": 2.13, "principal_refractive_indices": [2.124, 2.124, 2.129], "birefringence": 0.006, "reflectance_below_the_gap": 0.13, "electronic_polarisability_Å3_per_formula_unit": 13.0, "electronic_permittivity_tensor": [[4.52, 0, 0.01], [0, 4.51, 0], [0.01, 0, 4.52]], "born_charges_e": [{"site": "Mg", "mean": 1.97, "tensor": [[1.98, 0.02, 0.05], [0.02, 2.01, -0.05], [0.04, 0.01, 1.91]]}, {"site": "Be1", "mean": 1.72, "tensor": [[1.77, 0.01, -0.18], [-0.07, 1.66, -0.01], [-0.19, 0, 1.73]]}, {"site": "Be2", "mean": 1.75, "tensor": [[1.68, -0.02, 0.15], [0.06, 1.78, 0.04], [0.16, 0.01, 1.77]]}, {"site": "S1", "mean": -1.83, "tensor": [[-1.99, 0.2, -0.02], [0.18, -1.88, -0.09], [-0.06, -0.07, -1.62]]}, {"site": "S2", "mean": -1.81, "tensor": [[-1.86, 0.22, -0.12], [0.18, -1.66, -0.12], [-0.11, -0.06, -1.91]]}, {"site": "S3", "mean": -1.79, "tensor": [[-1.59, 0.03, 0.12], [0.01, -1.91, -0.03], [0.16, 0.01, -1.88]]}]}, "ground_state": {"method": "r²SCAN", "program": "dft", "energy_above_hull_meV_per_atom": 66, "magnetic_order": "none"}, "run_times": {"this_property": ["HSE06 single point (12 atoms, 18 k-points): 14 s on 16 vCPUs (AMD EPYC).", "HSE06 DFPT permittivity and Born charges with their ground state (12 atoms, 18 k-points, 4×4×4 k-mesh for the field's response in a reduced basis, 96-point k-mesh for the sum of the electric susceptibility, 2×2×2 k-mesh for the exact exchange in that response): 26 min on 16 vCPUs (Intel Xeon).", "Together these used 6.9 vCPU-hours."]}}